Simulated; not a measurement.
{"formula": "Pb7V4O8F18", "space_group": "P2_1/c", "property": "spin–orbit splittings at the band edges", "method": {"name": "r²SCAN with spin–orbit coupling", "program": "dft", "known_error": "In our tests on 11 semiconductors with no atom heavier than tellurium, r²SCAN's split-off energies were typically 5% under the measured ones (in Carrier and Wei, arXiv:cond-mat/0403409), while its gaps are usually too narrow, and its spin splittings have had only one test against measurement (Sakano et al., arXiv:1205.3005)."}, "notes": ["The bands, and so the gap, were made self-consistent with spin–orbit coupling, with no atom moved.", "The crystal has an inversion, which with time reversal keeps every level twofold, so no band's spins are split.", "Coordinates of k are in the reciprocal axes of the conventional cell.", "The remaining notes are on the crystal's structure and ground state.", "In our tests on thirteen oxides of pentavalent V, the gap in r²SCAN was from 13% narrower than the measured one to 30% wider, and more often wider."], "values": {"r²SCAN_gap_without_the_coupling_eV": 2.59, "r²SCAN_gap_with_the_coupling_eV": 2.58, "valence_top_at": "near k = (0.5, 0.46, −0.08)", "conduction_bottom_at": "zone-boundary point k = (0.5, 0, 0)", "valence_spin_splitting_meV": 0, "valence_spin_splitting_coefficient_α_eV_Å": 0, "conduction_spin_splitting_meV": 0, "conduction_spin_splitting_coefficient_α_eV_Å": 0}, "structure": {"cell": {"a": 10.207, "b": 7.326, "c": 15.872, "beta": 120.02}, "sites": [["Pb", "2a", 0, 0, 0], ["Pb", "4e", 0.0907, 0.0198, 0.6458], ["Pb", "4e", 0.3537, 0.6535, 0.0297], ["Pb", "4e", 0.471, 0.1738, 0.1837], ["V", "4e", 0.1997, 0.5076, 0.7706], ["V", "4e", 0.2395, 0.1393, 0.9054], ["O", "4e", 0.1416, 0.6018, 0.8396], ["O", "4e", 0.17, 0.2394, 0.2999], ["O", "4e", 0.3853, 0.5165, 0.839], ["O", "4e", 0.3989, 0.2384, 0.9768], ["F", "4e", 0.0277, 0.5107, 0.3433], ["F", "4e", 0.0886, 0.659, 0.0038], ["F", "4e", 0.1309, 0.2228, 0.4512], ["F", "4e", 0.1928, 0.6994, 0.6901], ["F", "4e", 0.2134, 0.1464, 0.1589], ["F", "4e", 0.2631, 0.5279, 0.5115], ["F", "4e", 0.3018, 0.5557, 0.3632], ["F", "4e", 0.3405, 0.0172, 0.6546], ["F", "4e", 0.4745, 0.6762, 0.6733]], "relaxed_in": "r²SCAN", "starting_structure": "a measured one from the Crystallography Open Database"}, "ground_state": {"method": "r²SCAN", "program": "dft", "energy_above_hull_meV_per_atom": 0, "magnetic_order": "none"}, "notes_on_the_results": {"notes": ["Without the coupling, neither edge is a threefold level that lies clear of the other bands, so no split-off energy is given."]}, "run_times": {"this_property": ["r²SCAN+SOC single point with band energies (74 atoms, 12 k-points, with a search for the band edges over many further k-points): 59 s on 16 vCPUs (AMD EPYC)."]}}